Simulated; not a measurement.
{"formula": "Sc8C3OSe4", "space_group": "R-3m", "property": "relaxed structure and formation energy", "method": {"name": "r²SCAN", "program": "dft", "known_error": "On compounds other than oxides and halides in our tests, it missed measured formation enthalpies by 0.06 eV per atom and volumes by 1.6% on average. Its competing phases and elements may have used any of our builds. Put on one zero, their energies agreed within 0.13 meV per atom in nine of ten, but about one magnetic run in fifty ended in another state."}, "notes": ["A learned potential took the relaxation's first steps, and DFT finished it. No distortion of lower symmetry was looked for, except any that an order of spins or orbitals brings, so the crystal may be unstable against one.", "The hull is built from a list of measured and predicted phases of these elements, in the same method. Most of those were relaxed by a learned potential and then loosely by DFT, which in a few left the potential's cell as it was.", "In our tests the cohesive energies of 22 transition metals missed by 0.4 eV per atom on average, and a compound carries its elements' errors in proportion.", "The states at the Fermi level are averaged over about 0.1 eV.", "A label such as Sc1 counts that element's sites, in the structure's order.", "Our list of phases has no other structure of this formula, so none was compared."], "structure": {"cell": {"a": 6.982, "c": 18.235}, "sites": [["Sc", "6c", 0, 0, 0.2337], ["Sc", "18h", 0.1624, 0.8376, 0.1008], ["C", "9d", 0.5, 0, 0.5], ["O", "3b", 0, 0, 0.5], ["Se", "3a", 0, 0, 0], ["Se", "9e", 0.5, 0, 0]], "relaxed_in": "r²SCAN", "before_relaxation": {"source": "a calculated one from the Alexandria database", "space_group": "R-3m", "cell": {"a": 6.998, "c": 18.343}, "sites": [["Sc", "6c", 0, 0, 0.2335], ["Sc", "18h", 0.1624, 0.8376, 0.101], ["C", "9d", 0.5, 0, 0.5], ["O", "3b", 0, 0, 0.5], ["Se", "3a", 0, 0, 0], ["Se", "9e", 0.5, 0, 0]]}}, "values": {"formation_energy_eV_per_atom": -1.663, "energy_above_hull_meV_per_atom": 35, "cohesive_energy_eV_per_atom": 5.91, "band_gap_eV": 0.0, "states_at_fermi_level_per_eV_per_atom": 0.29, "unenhanced_sommerfeld_coefficient_mJ_per_K2_per_mol_of_atoms": 0.69, "density_g_per_cm3": 4.71, "volume_Å3_per_atom": 16.04, "magnetic_order": "none", "dimensions_of_bonding": 3, "is_polar": false, "nearest_neighbours_Å": {"Sc–C": 2.33, "Sc–O": 2.39, "Sc–Se": 2.69}, "neighbours": {"Sc1": "3 C at 2.36 Å, 3 Se at 2.71 Å and 3 Sc at 3.12 Å [ScC₃Se₃ octahedron, angles 80 to 96°]", "Sc2": "2 C at 2.33 Å, 1 O at 2.39 Å, 3 Se (1 at 2.69 and 2 at 2.75 Å) and 3 Sc (1 at 3.12 and 2 at 3.17 Å) [ScC₂OSe₃ octahedron, angles 79 to 97°]", "C": "6 Sc (4 at 2.33 and 2 at 2.36 Å)", "O": "6 Sc at 2.39 Å", "Se1": "6 Sc at 2.69 Å", "Se2": "6 Sc (2 at 2.71 and 4 at 2.75 Å)"}, "lowest_mixture_of_other_formulas": [{"formula": "Sc6CSe5", "space_group": "C2/m", "share_of_atoms": 0.375, "formation_energy_eV_per_atom": -1.71, "structure_is_by_analogy": true}, {"formula": "Sc2CSe", "space_group": "P6_3/mmc", "share_of_atoms": 0.375, "formation_energy_eV_per_atom": -1.387, "structure_is_from": "OQMD"}, {"formula": "Sc2CO", "space_group": "I4_1/amd", "share_of_atoms": 0.25, "formation_energy_eV_per_atom": -2.146, "structure_is_from": "our own calculations"}], "energy_above_that_mixture_meV_per_atom": 35}, "notes_on_the_results": {"notes": ["Through its 3 C and 3 Se, Sc1 shares edges with 12 Sc, and corners with 6 Sc (Sc–C/Se–Sc 180°). Through its 2 C, 1 O and 3 Se, Sc2 shares edges with 12 Sc, and corners with 6 Sc (Sc–C/O/Se–Sc 180°).", "The formation energy is relative to hcp Sc (ferromagnetic in r²SCAN, unlike the real metal; the moments lower that metal by about 40 meV per Sc atom), graphite, O₂ molecules and trigonal Se.", "No lower state came from starting with parallel spins."]}, "run_times": {"relaxation_and_ground_state": ["The learned potential PET-MAD, first guess at the structure, which DFT may not use (16 atoms): 12 s on 4 vCPUs (AMD EPYC).", "r²SCAN single point, 4 runs (16 atoms): from 10 s (5×5×5 k-mesh, light settings) to 26 s (5×5×5 k-mesh, spin-polarised, light settings) on 4 vCPUs (AMD EPYC), summing to 78 s.", "r²SCAN single point (16 atoms, 1,024 k-points): 17 s on 16 vCPUs (AMD EPYC).", "r²SCAN relaxation (16 atoms, 162 k-points, 6 steps): 12 s on 16 vCPUs (AMD EPYC).", "r²SCAN single point with band energies (16 atoms, 6×6×6 k-mesh, bands at 111 k-points): 14 s on 16 vCPUs (AMD EPYC).", "Together these used 17 vCPU-minutes."]}}